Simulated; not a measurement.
{"formula": "CdSnGeAsP", "space_group": "P1", "property": "phonon spectrum", "method": {"name": "harmonic phonons by finite displacements in r²SCAN", "program": "The DFT code for the forces and phonopy 4.13 for the dynamical matrices, with our own scripts for the force constants, their interpolation and the sums", "known_error": "In our tests on crystals that r²SCAN makes metals without moments, the entropy at 298 K was typically 2% from the measured one and at worst 13% too low (13 crystals), the highest optical frequency at Γ, without any longitudinal shift, typically 4% and at worst 14% (14), and the zone's boundary wasn't tested. Those tests had phonopy's usual interpolation, and not this one, which hasn't been tested against measurement. It's least sure for the softest sound waves, which it can make too stiff or too soft, and so for the displacements, above all in layers, chains or molecules."}, "notes": ["The force constants are from frozen waves at 8 distinct wavevectors, on a superlattice that is at least 7 Å across.", "The electrons are smeared by 0.15 eV, which weakens any anomaly that comes from the Fermi surface.", "On a superlattice under 10 Å across the displacements may be off by 5% or more, since it has few of the long waves on which they rest.", "The sums over the modes are given whether or not the crystal survives to each temperature, and leave out anharmonicity, thermal expansion and the electrons' part.", "The k-points can move a metal's low modes far: in our tests a denser mesh raised one by half in one metal, and made a large imaginary one real in another.", "An instability that the Fermi surface causes between the calculated wavevectors could be missed, as could a weak one to a uniform strain.", "The Debye temperature is that of a Debye spectrum with the same mean frequency, and can lie far from the usual one, which rests on the sound waves.", "Wavevectors q are in the reciprocal axes of the conventional cell.", "The values leave out spin–orbit coupling."], "caution": "Some of these results are doubtful; see the notes after them.", "structure": {"cell": {"a": 3.906, "b": 5.083, "c": 6.59, "alpha": 112.63, "beta": 90.16, "gamma": 91.12}, "sites": [["Cd", "1a", 0, 0, 0], ["Sn", "1a", 0.7587, 0.5155, 0.3243], ["Ge", "1a", 0.255, 0.2262, 0.7184], ["As", "1a", 0.2666, 0.8696, 0.3354], ["P", "1a", 0.7656, 0.5148, 0.7161]], "relaxed_in": "r²SCAN", "starting_structure": "a calculated one from the Alexandria database"}, "values": {"has_imaginary_modes": false, "highest_frequency_cm-1": 329, "optical_frequencies_at_gamma_cm-1": [39, 76, 85, 133, 138, 169, 203, 218, 236, 281, 306, 325], "frequencies_at_zone_boundary_cm-1": {"q = (0, 0, 1/2)": [28, 43, 51, 66, 85, 89, 116, 126, 175, 204, 219, 236, 284, 313, 325], "q = (1/2, 0, 1/2)": [37, 66, 69, 74, 76, 123, 146, 154, 174, 208, 218, 237, 278, 296, 309], "q = (0, 1/2, 1/2)": [38, 52, 60, 64, 78, 90, 118, 143, 174, 205, 220, 236, 281, 311, 329], "q = (0, 1/2, 0)": [38, 55, 60, 62, 79, 89, 124, 141, 173, 207, 216, 240, 281, 310, 329], "q = (1/2, 1/2, 1/2)": [41, 51, 56, 71, 78, 108, 143, 153, 175, 204, 220, 240, 278, 291, 306], "q = (1/2, 0, 0)": [43, 58, 69, 83, 88, 114, 136, 156, 186, 205, 221, 237, 278, 297, 312], "q = (1/2, 1/2, 0)": [43, 52, 62, 69, 79, 110, 136, 157, 175, 204, 222, 236, 277, 291, 311]}, "dispersion_cm-1": {"(ζ, 0, 0)": {"ζ = 0": [0, 0, 0, 39, 76, 85, 133, 138, 169, 203, 218, 236, 281, 306, 325], "ζ = 1/8*": [21, 23, 35, 48, 78, 94, 131, 140, 171, 204, 217, 236, 281, 307, 320], "ζ = 1/4*": [36, 43, 47, 74, 81, 110, 129, 145, 176, 205, 218, 236, 282, 308, 310], "ζ = 3/8*": [41, 54, 62, 80, 89, 114, 134, 152, 183, 205, 220, 236, 280, 300, 311], "ζ = 1/2": [43, 58, 69, 83, 88, 114, 136, 156, 186, 205, 221, 237, 278, 297, 312]}, "(0, ζ, 0)": {"ζ = 0": [0, 0, 0, 39, 76, 85, 133, 138, 169, 203, 218, 236, 281, 306, 325], "ζ = 1/8*": [19, 21, 35, 43, 75, 86, 119, 147, 170, 204, 218, 236, 281, 307, 325], "ζ = 1/4*": [32, 39, 48, 67, 75, 87, 104, 152, 172, 205, 217, 237, 281, 309, 326], "ζ = 3/8*": [37, 52, 58, 62, 82, 90, 108, 148, 173, 207, 216, 239, 281, 310, 328], "ζ = 1/2": [38, 55, 60, 62, 79, 89, 124, 141, 173, 207, 216, 240, 281, 310, 329]}, "(0, 0, ζ)": {"ζ = 0": [0, 0, 0, 39, 76, 85, 133, 138, 169, 203, 218, 236, 281, 306, 325], "ζ = 1/8*": [13, 17, 29, 40, 74, 85, 132, 138, 170, 203, 218, 236, 281, 307, 325], "ζ = 1/4*": [23, 31, 43, 56, 70, 85, 128, 135, 171, 204, 218, 236, 282, 310, 325], "ζ = 3/8*": [27, 40, 49, 66, 79, 85, 121, 129, 174, 204, 219, 236, 283, 312, 325], "ζ = 1/2": [28, 43, 51, 66, 85, 89, 116, 126, 175, 204, 219, 236, 284, 313, 325]}}, "density_of_states": {"bin_width_cm-1": 20, "percent_of_modes": [0, 6, 12, 11, 7, 6, 5, 7, 6, 0, 12, 8, 0, 2, 7, 9, 2]}, "mean_frequency_cm-1": 161, "mean_frequency_by_element_cm-1": {"Cd": 85, "Sn": 124, "Ge": 162, "As": 167, "P": 266}, "debye_temperature_of_the_mean_frequency_K": 308, "widest_gap_cm-1": 37, "branch_groups": [{"branches": 9, "range_cm-1": [0, 186], "kinetic_energy_percent": {"Cd": 32, "Sn": 25, "Ge": 23, "As": 14}}, {"branches": 1, "range_cm-1": [203, 208], "kinetic_energy_percent": {"As": 59, "Sn": 34}}, {"branches": 1, "range_cm-1": [216, 222], "kinetic_energy_percent": {"As": 64, "Sn": 29}}, {"branches": 1, "range_cm-1": [236, 240], "kinetic_energy_percent": {"As": 47, "Ge": 45}}, {"branches": 1, "range_cm-1": [277, 284], "kinetic_energy_percent": {"P": 78, "Ge": 20}}, {"branches": 2, "range_cm-1": [291, 329], "kinetic_energy_percent": {"P": 84}}], "zero_point_energy_meV_per_atom": 29.9, "vibrational_free_energy_meV_per_atom": {"50 K": 29, "100 K": 23, "200 K": 0, "298 K": -33, "600 K": -179, "1000 K": -432}, "vibrational_entropy_J_per_K_mol_atoms": {"50 K": 6.1, "100 K": 14.9, "200 K": 28.2, "298 K": 37.3, "600 K": 54.1, "1000 K": 66.7}, "isochoric_heat_capacity_J_per_K_mol_atoms": {"50 K": 9.1, "100 K": 16.2, "200 K": 21.8, "298 K": 23.4, "600 K": 24.5, "1000 K": 24.8}, "isochoric_specific_heat_at_298_K_J_per_g_K": 0.286, "mean_on_site_force_constant_N_per_m": {"Cd": 67, "Sn": 142, "Ge": 137, "As": 143, "P": 140}, "rms_displacement_along_one_axis_at_298_K_Å": {"Cd": 0.148, "Sn": 0.105, "Ge": 0.103, "As": 0.102, "P": 0.101}, "rms_displacement_along_one_axis_at_0_K_Å": {"Cd": 0.05, "Sn": 0.04, "Ge": 0.044, "As": 0.043, "P": 0.051}, "rms_displacement_by_axis_at_298_K_Å": {"Cd": {"a": 0.202, "b": 0.116, "c": 0.111}, "Sn": {"a": 0.101, "b": 0.106, "c": 0.111}, "Ge": {"a": 0.101, "b": 0.105, "c": 0.099}, "As": {"a": 0.097, "b": 0.105, "c": 0.103}, "P": {"a": 0.097, "b": 0.104, "c": 0.105}}}, "ground_state": {"method": "r²SCAN", "program": "dft", "energy_above_hull_meV_per_atom": 99, "magnetic_order": "none"}, "notes_on_the_results": {"notes": ["For the interpolation, each force constant is shared among its pair's periodic images, with weights that fall as the seventh power of their distance, and the shares are then adjusted to meet Born and Huang's conditions of rotational invariance and zero stress. That leaves the modes at the superlattice's own wavevectors as they were calculated.", "The zone's boundary is listed only where a wave doubles the cell. The softest mode there has 88% of its kinetic energy on Cd, and moves the atoms mostly along a. Cd moves furthest.", "It's calculated as a metal, without LO–TO splitting, so if the real crystal has a gap, the top of each band of modes may be too low.", "The dispersion's lines are in the reciprocal axes of the conventional cell, and run from Γ up to the wave that doubles the primitive cell. A point with * is interpolated, which is least sure for the lowest branches, and can make a real mode imaginary, or an imaginary one real. On a superlattice under 10 Å across, a low mode with * can be off by half or more, as one was in our test of HfVGe.", "The remaining notes are on the crystal's structure and ground state.", "The ground state's bands, in r²SCAN, touch or overlap only slightly, and that functional can close a real gap."]}, "run_times": {"this_property": ["r²SCAN single point, 136 runs: from 17 s (5 atoms, 960 k-points) to 65 s (10 atoms, 480 k-points) on 16 vCPUs (AMD EPYC), summing to 86 min.", "phonopy, phonon spectrum and thermal properties from given force constants (5 atoms): 1 s on 4 vCPUs (Intel Xeon).", "phonopy, phonon spectrum and thermal properties from given force constants (5 atoms): 1 s on 1 vCPU (Intel Xeon).", "phonopy, phonon density of states from given force constants (5 atoms): 1 s on 1 vCPU (Intel Xeon).", "phonopy, phonon dispersion from given force constants (5 atoms): 1 s on 1 vCPU (Intel Xeon).", "Together these used 23 vCPU-hours."]}}